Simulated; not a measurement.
{"material": "amorphous SiO₂/largely crystalline HfO₂ with an oxide layer of 50% Po and 50% Y, at 3.6×10¹⁴ cations/cm²", "family": "thinner and thicker dipole layers between amorphous silica and largely crystalline hafnia", "design": {"dopant": "Y", "codopant": "Po", "share": 50, "cations": 4}, "added_cations_1e14_per_cm2": {"Po": 1.81, "Y": 1.81}, "method": "Learned potentials made this structure. NEP89 quenched the two films, and PET-MAD relaxed them, and then, with every mass set to 25 u, melted the middle of the stack at 5000 K, held it at 3200 K for 4.5 ps, cooled it to 1400 K in 9 ps and then to 100 K, and relaxed it. r²SCAN at 500 eV (PAW, Γ point, dipole correction) then relaxed it for up to 12 steps, towards 0.12 eV/Å. Atoms tagged 0 stayed where the potentials put them, and those tagged 2 moved as one body. The undoped stacks' and crystalline oxides' values were calculated beforehand in the DFT code, with the same PAW files. A threshold shift is the vacuum step of a blank, which is the same stack with a layer of HfO₂, less this stack's. The blank's layer has as many cations as this one. What HSE06 adds to the blank is taken from a blank with eight. No cell was tested for whether bonds still join the silica to the hafnia.", "check_against_measurements": "At this dose the method failed its check. With La, Al and Y, mean shifts from the blank were 0.165 V off, where predicting no shift gives 0.166, though the three came out in the measured order. From the stack with no layer, which wasn't the check's zero, they were 0.05 V off. The measured values were interpolated or scaled from other doses, and the other elements and quantities are unchecked at this one. No measured shift was compared for Po. Measured with Y alone, in other stacks: −0.14 V for 0.1 nm of its oxide, and −0.22 V for 0.7 nm (Zheng et al., IEEE Transactions on Electron Devices, 2022).", "limits": "There is no silicon channel, gate metal or fixed charge, and the layer was put at the interface by hand. The potentials have no explicit long-range electrostatics. PET-MAD's energies favour large dipoles more than r²SCAN's do, so it probably exaggerates differences between layers. The slab's free faces can set its gap. The melt's height is fixed by an assumed volume for each oxide, which the added thickness mostly repeats.", "note": "This is one small glass. Its step scatters from glass to glass by 0.6 to 1.2 V, depending on the layer, so only the mean of many is a prediction. A state's shares are as the DFT code divides it among the atoms, and another division would give other shares.", "zero_of_the_shifts": "The blank only adds HfO₂ to HfO₂, which should shift nothing, yet its vacuum step lies 0.21 ± 0.05 V from that of the stack with no layer, for an unknown cause. So the zero of these shifts is unsure by about that much, and those from the blank were mostly more negative than the measured ones.", "threshold_shift_of_all_cells_V": {"mean": -0.517, "standard_error": 0.073, "cells": 127, "mean_from_the_stack_with_no_layer": -0.297}, "r2SCAN": {"vacuum_step_hafnia_less_silica_eV": -1.014, "slab_gap_eV": 3.38, "highest_filled_state_shares": {"Si": 0.01, "O": 0.95, "Hf": 0.05, "Po": 0.0, "Y": 0.0}, "lowest_empty_state_shares": {"Si": 0.01, "O": 0.43, "Hf": 0.09, "Po": 0.47, "Y": 0.0}, "threshold_shift_V": -0.218, "largest_force_left_eV_per_angstrom": 0.119, "dopants": {"Po": {"effective_coordination_number": 3.96, "oxygen_bond_angstrom": 2.09, "share_of_its_oxygens_on_Si": 0.56, "share_of_its_oxygens_on_Hf": 0.56}, "Y": {"effective_coordination_number": 5.78, "oxygen_bond_angstrom": 2.25, "share_of_its_oxygens_on_Si": 0.64, "share_of_its_oxygens_on_Hf": 0.55}}, "Si_O_Si_bridges": 41, "oxygens_on_one_Si": 14, "O_O_bonds": 0}, "structure_from_the_learned_potentials": {"cell_angstrom": [10.5, 10.5, 28.0], "elements": "Si Si O O Si O Si O Si Si O O O O O O Si O O Si O O Si O O O O O Si O O O O Si O O Si Si O O Si O Si Si O O Si Si O O O O O O Si O O O O O O O Si O O Si O Si Si O O Si O O O Hf Hf O Hf Hf O Hf Hf O O O O O O Hf O O O O O O O O O Hf Hf O O O Hf Hf O O O Hf O O O O Hf O Hf O O Hf Hf O Hf Hf Hf Hf O O O O O Hf O Hf O O O O O Hf O O O Hf Po O Po Y O O O Y O O O", "tags": "10101111000111100010000110110000000110011110001110101001110001100001000111221222111212212211122122212112111212222121112212112121112222112121112211111111111", "positions_angstrom": [[10.108, 4.899, 11.055], [3.743, 7.962, 6.267], [10.071, 8.025, 13.798], [6.683, 7.696, 8.162], [10.277, 7.069, 15.111], [1.325, 7.95, 9.517], [7.045, 10.341, 11.849], [2.7, 5.596, 9.339], [7.82, 4.75, 7.32], [2.595, 2.684, 7.597], [5.491, 1.182, 6.434], [1.532, 2.005, 13.163], [5.172, 3.631, 16.672], [3.152, 10.353, 12.848], [6.407, 9.858, 10.395], [7.615, 5.301, 8.839], [2.109, 6.927, 8.577], [10.08, 1.79, 8.433], [6.092, 6.472, 10.661], [6.416, 6.373, 9.047], [4.412, 10.348, 8.396], [3.906, 3.559, 7.916], [4.159, 0.345, 6.859], [7.712, 1.273, 11.726], [7.994, 9.26, 12.63], [9.396, 4.462, 7.157], [4.295, 2.256, 12.985], [4.398, 0.943, 10.731], [6.806, 7.455, 6.55], [1.114, 6.364, 7.445], [6.284, 1.548, 8.93], [2.072, 2.208, 9.033], [2.573, 7.153, 5.415], [4.028, 4.717, 9.037], [5.128, 5.672, 8.384], [0.224, 3.904, 9.894], [10.207, 7.822, 9.696], [6.64, 1.864, 7.365], [7.368, 5.939, 6.295], [8.723, 4.478, 11.693], [0.088, 1.496, 12.568], [1.047, 6.059, 15.1], [9.618, 9.057, 12.597], [9.496, 8.738, 6.622], [3.752, 9.564, 5.967], [1.523, 3.654, 6.923], [4.361, 0.766, 12.341], [0.521, 2.357, 9.596], [4.741, 4.202, 10.43], [0.493, 5.216, 5.227], [9.003, 6.037, 15.119], [6.892, 3.44, 7.088], [3.548, 5.774, 16.189], [9.544, 8.254, 8.184], [1.056, 6.641, 5.853], [9.951, 6.31, 10.21], [9.882, 8.729, 11.016], [0.235, 1.542, 10.955], [3.296, 7.754, 7.832], [2.926, 1.389, 6.706], [8.011, 1.134, 6.967], [10.384, 10.439, 12.986], [5.26, 5.384, 11.571], [10.473, 7.84, 5.67], [5.292, 7.533, 5.935], [9.605, 1.288, 6.939], [10.063, 10.273, 6.557], [5.389, 0.373, 9.593], [0.107, 3.94, 6.219], [7.954, 8.522, 6.08], [10.096, 2.412, 5.831], [7.732, 5.947, 16.178], [4.297, 0.416, 15.42], [8.573, 2.235, 18.108], [1.825, 4.116, 20.956], [8.544, 0.615, 22.338], [6.998, 2.648, 16.85], [4.543, 7.621, 20.762], [3.298, 0.618, 22.347], [5.958, 2.367, 21.237], [1.903, 2.259, 15.674], [1.608, 9.258, 17.417], [1.634, 2.517, 17.62], [9.795, 4.12, 20.751], [0.361, 2.518, 19.197], [9.794, 0.618, 20.755], [4.594, 2.371, 22.714], [1.757, 9.602, 15.478], [4.543, 0.621, 20.759], [0.711, 5.868, 21.237], [7.888, 7.248, 17.093], [7.2, 2.432, 14.99], [5.192, 8.382, 16.636], [9.792, 7.619, 20.752], [1.824, 7.62, 20.957], [2.582, 7.468, 17.993], [9.842, 2.37, 22.712], [7.402, 9.368, 22.761], [7.401, 5.863, 22.766], [1.694, 5.872, 17.118], [5.958, 9.368, 21.239], [8.49, 9.48, 18.503], [0.334, 4.104, 16.91], [2.151, 2.368, 22.773], [4.548, 7.8, 18.459], [9.592, 0.558, 18.709], [3.397, 2.057, 18.437], [2.152, 9.368, 22.772], [5.684, 9.317, 19.193], [3.296, 7.618, 22.349], [7.073, 0.617, 20.946], [4.544, 4.125, 20.762], [1.823, 0.618, 20.959], [3.36, 9.821, 18.191], [0.711, 2.367, 21.241], [5.84, 2.476, 19.062], [4.7, 4.797, 15.051], [5.229, 5.909, 18.909], [9.843, 9.364, 22.712], [8.547, 7.614, 22.338], [9.478, 4.297, 18.617], [7.4, 2.365, 22.76], [4.798, 0.614, 18.671], [2.501, 0.622, 14.56], [0.71, 9.367, 21.24], [9.262, 7.589, 18.595], [7.074, 4.118, 20.947], [0.44, 9.202, 19.114], [2.579, 4.368, 18.169], [5.732, 10.472, 12.857], [7.07, 7.616, 20.954], [3.296, 4.117, 22.348], [9.842, 5.865, 22.709], [8.546, 4.115, 22.336], [0.66, 0.634, 17.451], [9.659, 2.496, 13.437], [4.593, 5.868, 22.723], [6.358, 5.835, 15.362], [2.15, 5.868, 22.768], [4.48, 4.033, 18.597], [0.768, 4.809, 12.287], [0.414, 5.91, 18.865], [4.595, 9.37, 22.718], [5.956, 5.865, 21.245], [5.965, 9.865, 15.554], [0.066, 7.689, 16.687], [2.804, 3.831, 12.112], [7.57, 3.083, 12.857], [7.976, 4.512, 16.997], [3.769, 5.782, 12.102], [2.878, 4.232, 14.078], [0.643, 3.838, 14.549], [8.437, 5.852, 19.204], [5.926, 4.682, 12.856], [6.246, 0.659, 17.154]]}, "structure_after_r2SCAN": {"cell_angstrom": [10.5, 10.5, 28.0], "elements": "Si Si O O Si O Si O Si Si O O O O O O Si O O Si O O Si O O O O O Si O O O O Si O O Si Si O O Si O Si Si O O Si Si O O O O O O Si O O O O O O O Si O O Si O Si Si O O Si O O O Hf Hf O Hf Hf O Hf Hf O O O O O O Hf O O O O O O O O O Hf Hf O O O Hf Hf O O O Hf O O O O Hf O Hf O O Hf Hf O Hf Hf Hf Hf O O O O O Hf O Hf O O O O O Hf O O O Hf Po O Po Y O O O Y O O O", "tags": "10101111000111100010000110110000000110011110001110101001110001100001000111221222111212212211122122212112111212222121112212112121112222112121112211111111111", "positions_angstrom": [[10.015, 4.948, 10.933], [3.743, 7.962, 6.267], [10.004, 8.212, 13.531], [6.683, 7.696, 8.162], [9.972, 7.343, 14.875], [1.312, 7.925, 9.54], [6.906, 10.426, 11.801], [2.706, 5.609, 9.351], [7.82, 4.75, 7.32], [2.595, 2.684, 7.597], [5.491, 1.182, 6.434], [1.401, 2.256, 12.975], [4.769, 4.136, 16.333], [2.991, 10.576, 12.756], [6.248, 9.853, 10.407], [7.615, 5.301, 8.839], [2.109, 6.927, 8.577], [10.08, 1.79, 8.433], [6.057, 6.533, 10.639], [6.416, 6.373, 9.047], [4.412, 10.348, 8.396], [3.906, 3.559, 7.916], [4.159, 0.345, 6.859], [7.646, 1.302, 11.574], [7.866, 9.349, 12.55], [9.396, 4.462, 7.157], [4.093, 2.476, 12.85], [4.348, 1.101, 10.662], [6.806, 7.455, 6.55], [1.114, 6.364, 7.445], [6.284, 1.548, 8.93], [2.072, 2.208, 9.033], [2.573, 7.153, 5.415], [4.028, 4.717, 9.037], [5.128, 5.672, 8.384], [0.271, 4.025, 9.776], [10.183, 7.882, 9.672], [6.64, 1.864, 7.365], [7.368, 5.939, 6.295], [8.652, 4.384, 11.474], [-0.058, 1.68, 12.472], [0.73, 6.326, 14.942], [9.492, 9.261, 12.418], [9.496, 8.738, 6.622], [3.752, 9.564, 5.967], [1.523, 3.654, 6.923], [4.227, 0.952, 12.268], [0.512, 2.453, 9.537], [4.652, 4.294, 10.492], [0.493, 5.216, 5.227], [8.662, 6.377, 14.785], [6.892, 3.44, 7.088], [3.194, 6.326, 16.156], [9.544, 8.254, 8.184], [1.056, 6.641, 5.853], [9.831, 6.409, 10.215], [9.798, 8.922, 10.86], [0.101, 1.698, 10.88], [3.296, 7.754, 7.832], [2.926, 1.389, 6.706], [8.011, 1.134, 6.967], [10.221, 10.636, 12.866], [5.29, 5.446, 11.598], [10.473, 7.84, 5.67], [5.292, 7.533, 5.935], [9.605, 1.288, 6.939], [10.063, 10.273, 6.557], [5.334, 0.421, 9.586], [0.107, 3.94, 6.219], [7.954, 8.522, 6.08], [10.096, 2.412, 5.831], [7.343, 6.375, 15.79], [4.123, 0.775, 15.255], [8.039, 2.732, 17.91], [1.216, 4.573, 20.665], [7.936, 1.072, 22.047], [6.533, 3.059, 16.583], [3.934, 8.077, 20.471], [2.689, 1.074, 22.056], [5.35, 2.823, 20.946], [1.527, 2.537, 15.503], [1.086, 9.701, 17.176], [1.129, 2.908, 17.405], [9.186, 4.576, 20.46], [-0.187, 2.935, 18.926], [9.185, 1.074, 20.464], [3.985, 2.827, 22.423], [1.428, 9.967, 15.262], [3.935, 1.077, 20.468], [0.102, 6.324, 20.946], [7.519, 7.699, 16.668], [6.965, 2.434, 14.864], [4.773, 8.773, 16.402], [9.184, 8.075, 20.461], [1.215, 8.076, 20.666], [2.037, 7.934, 17.842], [9.233, 2.826, 22.42], [6.793, 9.825, 22.47], [6.792, 6.32, 22.475], [1.234, 6.3, 16.979], [5.35, 9.824, 20.948], [7.943, 9.917, 18.067], [-0.133, 4.468, 16.67], [1.542, 2.824, 22.482], [4.023, 8.202, 18.178], [9.027, 0.987, 18.41], [2.916, 2.532, 18.17], [1.543, 9.824, 22.481], [5.112, 9.745, 18.914], [2.687, 8.074, 22.058], [6.464, 1.074, 20.655], [3.935, 4.581, 20.471], [1.215, 1.074, 20.668], [2.822, 10.32, 17.86], [0.102, 2.823, 20.95], [5.31, 2.957, 18.776], [4.245, 5.449, 14.845], [4.75, 6.353, 18.685], [9.234, 9.82, 22.421], [7.938, 8.07, 22.047], [8.942, 4.715, 18.32], [6.791, 2.821, 22.469], [4.272, 1.06, 18.402], [2.33, 0.937, 14.447], [0.101, 9.823, 20.949], [8.741, 8.025, 18.284], [6.465, 4.574, 20.656], [-0.159, 9.656, 18.835], [2.068, 4.784, 17.959], [5.615, 10.705, 12.818], [6.461, 8.072, 20.663], [2.687, 4.574, 22.057], [9.234, 6.321, 22.418], [7.938, 4.571, 22.045], [0.095, 1.057, 17.166], [9.513, 2.621, 13.397], [3.984, 6.324, 22.432], [5.969, 6.393, 14.969], [1.542, 6.324, 22.477], [4.0, 4.494, 18.277], [0.629, 4.935, 12.184], [-0.125, 6.348, 18.611], [3.986, 9.826, 22.427], [5.348, 6.321, 20.954], [5.79, 10.237, 15.542], [-0.333, 8.042, 16.406], [2.678, 3.975, 12.112], [7.455, 3.08, 12.74], [7.514, 4.935, 16.604], [3.895, 5.853, 12.383], [2.596, 4.434, 14.046], [0.348, 4.114, 14.394], [7.889, 6.295, 18.826], [6.078, 4.731, 12.758], [5.866, 1.096, 17.064]]}, "run_times": ["melt and quench of 2 cells with the learned potential PET-MAD, 64 runs (155 atoms): 2,011 to 4,575 s each on 4 vCPUs (AMD EPYC, Intel Xeon).", "r²SCAN relaxation, 128 runs (155 atoms): 317 to 1,698 s each on 16 vCPUs (AMD EPYC, Intel Xeon).", "HSE06 single point, 4 runs (155 atoms): 602 to 861 s each on 16 vCPUs (AMD EPYC)."]}